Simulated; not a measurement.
{"formula": "KTmS2", "space_group": "R-3m", "property": "Seebeck coefficient against doping and temperature", "of": {"carriers": "holes"}, "method": {"name": "Boltzmann equation at a constant relaxation time, on r²SCAN's bands with spin–orbit coupling", "program": "VASP 6.6.1 and BoltzTraP2 26.3.1", "known_error": "In our only tests with gaps over 1 eV in r²SCAN, on three oxides and TiCoSb, whose gaps reach 2.2 eV, it fell short of all 14 measured coefficients, typically by a third."}, "notes": ["The bands are VASP's, with its own PAW files, since our DFT code can't give spin–orbit coupling with the PAW files that we made to hold 4f in the core. So their gap without the coupling can differ from the ground state's.", "BoltzTraP2 interpolated the bands from 245 k-points that symmetry leaves distinct, and misses further points near the edges by about 1 meV.", "Each mass is that of one parabolic band with as many holes and the same conductivity or Seebeck coefficient.", "The values without an axis are for grains of all orientations side by side.", "While one sign of carrier conducts, the coefficient depends on how the relaxation time changes with energy, and not on its length. The second set of values has scattering in proportion to the density of states, which in doped crystals missed measurements by more, nearly always falling short, and sometimes had the wrong sign.", "Doping only moves the Fermi level in the static crystal's bands, which is crude at 10²¹ per cm³. Phonon drag and polarons are left out, and whether the crystal can be so doped or so heated isn't calculated.", "The remaining notes are on the crystal's structure and ground state.", "Tm is calculated as trivalent, with its 4f electrons held in the core, so their moment and levels are left out. Its PAW file is pslibrary's, regenerated with an added f projector that was set by agreement with VASP.", "Tm's empty 4f level may really lie below the conduction band, and narrow the gap.", "The gap in r²SCAN is usually too narrow, unless a real 4f level lies inside it."], "caution": "Some of these results are doubtful; see the notes after them.", "structure": {"cell": {"a": 3.977, "c": 21.913}, "sites": [["K", "3a", 0, 0, 0], ["Tm", "3b", 0, 0, 0.5], ["S", "6c", 0, 0, 0.2333]], "relaxed_in": "r²SCAN", "starting_structure": "a measured one from the Crystallography Open Database"}, "values": {"net_doping_per_cm3": [1e+18, 1e+19, 1e+20, 1e+21], "seebeck_coefficient_microvolt_per_K": {"300 K": [499, 307, 153, 47], "600 K": [631, 434, 248, 98], "900 K": [704, 506, 313, 148]}, "seebeck_coefficient_with_scattering_by_density_of_states_microvolt_per_K": {"300 K": [408, 217, 69, 16], "600 K": [530, 334, 155, 33], "900 K": [604, 406, 216, 63]}, "seebeck_coefficient_by_axis_microvolt_per_K": {"a": {"300 K": [500, 308, 155, 46], "600 K": [632, 435, 248, 94], "900 K": [702, 504, 310, 143]}, "c": {"300 K": [481, 287, 119, 71], "600 K": [612, 416, 237, 178], "900 K": [737, 540, 353, 218]}}, "conductivity_over_relaxation_time_1e18_per_ohm_m_s": {"300 K": [0.033, 0.32, 2.8, 22], "600 K": [0.026, 0.26, 2.5, 19], "900 K": [0.021, 0.21, 2.1, 17]}, "conductivity_over_relaxation_time_by_axis_1e18_per_ohm_m_s": {"a": {"300 K": [0.046, 0.45, 4.0, 32], "600 K": [0.037, 0.37, 3.5, 28], "900 K": [0.03, 0.3, 3.0, 24]}, "c": {"300 K": [0.0066, 0.064, 0.51, 1.9], "600 K": [0.0042, 0.042, 0.37, 2.8], "900 K": [0.0036, 0.036, 0.35, 3.3]}}, "fermi_level_below_the_valence_band_top_eV": {"300 K": [-0.08, -0.02, 0.06, 0.22], "600 K": [-0.24, -0.12, 0.01, 0.2], "900 K": [-0.42, -0.25, -0.06, 0.17]}, "conductivity_mass_in_electron_masses": {"300 K": [0.85, 0.87, 1.0, 1.3], "600 K": [1.1, 1.1, 1.1, 1.5], "900 K": [1.3, 1.3, 1.4, 1.6]}, "seebeck_mass_in_electron_masses": {"300 K": [1.0, 1.1, 1.4, 1.6], "600 K": [1.4, 1.5, 1.6, 1.8], "900 K": [1.7, 1.7, 1.7, 2.0]}, "highest_power_factor_over_relaxation_time_1e10_W_per_m_K2_s": {"300 K": 8.2, "600 K": 21, "900 K": 38}, "doping_at_that_power_factor_per_cm3": {"300 K": 3e+20, "600 K": 5e+20, "900 K": 1e+21}, "seebeck_coefficient_at_that_power_factor_microvolt_per_K": {"300 K": 99, "600 K": 142, "900 K": 148}, "with_a_coefficient_of_at_least_100_microvolt_per_K": {"highest_power_factor_over_relaxation_time_1e10_W_per_m_K2_s": {"300 K": 8.2}, "doping_at_that_power_factor_per_cm3": {"300 K": 3e+20}, "seebeck_coefficient_at_that_power_factor_microvolt_per_K": {"300 K": 101}}, "gap_of_these_bands_eV": 2.71}, "ground_state": {"method": "r²SCAN", "program": "our DFT code", "energy_above_hull_meV_per_atom": 0, "magnetic_order_without_4f_moments": "none"}, "notes_on_the_results": {"notes": ["The bands have a gap of 2.71 eV, against a gap of 2.77 eV without spin–orbit coupling. The 4f electrons of Tm are held in the core. That leaves out their moments, which would scatter the carriers, and their levels, which may lie in the gap and trap them.", "Within 0.3 eV of their top, the valence bands have maxima at Γ (one valley) and at Γ (one valley, 0.09 eV lower).", "The highest power factor is sought among the dopings of 10¹⁷ to 10²¹ per cm³ that give the coefficient the carriers' own sign, and leave the Fermi level within 0.5 eV of the gap. At 900 K it is still rising at one of those limits. At 300 K its coefficient is under 100 μV/K in size, so the carriers' own conduction of heat would leave a poor thermoelectric."]}, "run_times": {"this_property": ["VASP, r²SCAN single point, 2 runs (4 atoms): 17 s (49 k-points, light settings) and 24 s (242 k-points) on 4 vCPUs.", "VASP, r²SCAN single point with band energies (4 atoms, 108 k-points, bands at 118 k-points): 62 s on 4 vCPUs (Intel Xeon).", "VASP, r²SCAN+SOC single point with band energies, 3 runs (4 atoms, 108 k-points): from 5.4 min (bands at 50 k-points) to 13 min (bands at 133 k-points) on 4 vCPUs, summing to 31 min.", "BoltzTraP2, band interpolation and Boltzmann transport (4 atoms, 4 bands, 245 irreducible k-points): 5 s on 4 vCPUs (AMD EPYC).", "BoltzTraP2, band interpolation and search for valleys (4 atoms, 4 bands, 245 irreducible k-points): 4 s on 4 vCPUs (AMD EPYC).", "Together these used 2.2 vCPU-hours."]}}